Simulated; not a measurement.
{"formula": "RbK2H3", "space_group": "P-3m1", "property": "refractive index and optical absorption", "method": {"name": "r²SCAN by independent particles, moved to HSE06's gap, without excitons, local fields, phonons or spin–orbit coupling", "program": "dft", "known_error": "In our tests on 54 crystals with direct gaps over 1.2 eV, it missed the refractive index measured below the gap by 3% on average, while Abbe numbers were about a quarter too high, and absorption near the edge was often only half the measured."}, "notes": ["The remaining notes are on the crystal's structure and ground state.", "The gap in r²SCAN is typically 20 to 30% too narrow, by our tests."], "structure": {"cell": {"a": 4.079, "c": 10.022}, "sites": [["Rb", "1a", 0, 0, 0], ["K", "2d", "1/3", "2/3", 0.3387], ["H", "1b", 0, 0, 0.5], ["H", "2d", "1/3", "2/3", 0.822]], "relaxed_in": "r²SCAN", "starting_structure": "a calculated one from the Open Quantum Materials Database"}, "values": {"refractive_index_at_long_wavelengths": 1.59, "electronic_permittivity": 2.53, "refractive_index_at_589_nm": 1.64, "birefringence_at_long_wavelengths": 0.001, "birefringence_at_589_nm": 0.001, "abbe_number": 18, "onset_of_direct_absorption_at_1_per_μm_eV": 4.23, "onset_above_band_gap_eV": 0.0, "onset_of_direct_absorption_at_10_per_μm_eV": 4.36, "direct_absorption_at_589_nm_per_μm": 0, "efficiency_of_an_ideal_solar_cell_0.5_μm_thick_by_direct_absorption_percent": 0.0}, "ground_state": {"method": "r²SCAN", "program": "dft", "energy_above_hull_meV_per_atom": 4, "magnetic_order": "none"}, "notes_on_the_results": {"notes": ["Every transition is moved up by 0.60 eV, which makes the least direct gap 4.23 eV, as in HSE06. That is also its band gap.", "The transition across r²SCAN's least direct gap, at A, is allowed: its Kane energy 2|p|²/m is 2.50 eV, as a mean over polarisations (0.00 across c and 7.5 along c).", "Up to 11 eV, the mean ε₂, smoothed by 0.1 eV, has peaks of 2.9 at 5.7 eV, 3.6 at 6.7 eV, 2.7 at 8.7 eV and 1.2 at 10.4 eV.", "The onsets share the error of HSE06's gap. In our tests on crystals other than halides to which it gave 4 to 6 eV, HSE06 missed 14 measured band gaps by 0.4 eV on average, nearly always too narrow, and 28 edges of absorption by as much, either way."]}, "run_times": {"this_property": ["HSE06 single point with band energies (6 atoms, 50 k-points, bands at 4 k-points): 10 s on 16 vCPUs (Intel Xeon).", "r²SCAN single point with independent-particle optics (6 atoms, 144 k-points, 43 bands, k·p interpolation between the k-points): 19 s on 4 vCPUs (Intel Xeon).", "r²SCAN single point with independent-particle optics (6 atoms, 144 k-points, 1 k-point for the optics, 15 empty bands): 6 s on 4 vCPUs (Intel Xeon).", "Together these used 4.3 vCPU-minutes."]}}